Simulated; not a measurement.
{"formula": "Zn4SeS3", "space_group": "P-43m", "property": "barrier to an atom's migration", "of": {"atom": "S", "mechanism": "interstitial", "path": "the easiest"}, "method": {"name": "r²SCAN in a supercell, on paths from nudged elastic bands in the learned potential PET-MAD", "program": "The DFT code, with UPET 0.3.1 and ASE 3.30 for the paths", "known_error": "For insulators' own interstitials we have compared only four barriers with measurements, and plain r²SCAN was 0.2 to 0.4 eV too low for F in three fluorites, and 0.06 for Ag in AgBr."}, "notes": ["The barrier is the least energy, above the lowest form of one isolated interstitial, at which the hops that were found join into an endless path. The energy to make the interstitial, its binding to other defects, and zero-point motion are left out.", "The supercell has 64 atoms and repeats every 10.9 Å, with the crystal's lattice held. The supercell is neutral, but its interstitial may pass charge to the crystal's bands, and a real one may be charged.", "The potential's own values, the hops' lengths, the neighbours at the saddle and the size corrections come from structures that the learned potential PET-MAD relaxed and DFT didn't. The potential was trained on r²SCAN.", "Each energy has its own size correction, for the strain between the defect and its periodic copies, which the potential finds in a cell of 256 atoms.", "For such a defect a potential can be much farther from DFT than for a simple ion in a salt.", "Fixed settings of the search for hops, unless a run says otherwise: BFGS relaxes the defect's forms to 0.015 eV/Å or for 150 steps, whichever comes first. A band starts with 5 to 9 images between its ends, and has springs of 1 eV/Å² and the improved tangent. FIRE moves it to 0.3 eV/Å or for 25 steps, and then, with its top image climbing and looser limits for the others, to 0.04 eV/Å or for 80 steps. A band that passes a resting place is split there. A top image that hasn't settled is then moved on its own, by BFGS. A hop is given up if its ends relax to other places, if over 0.12 eV/Å is left on its top image, or if an atom jumps over 2.2 Å between images. In a larger cell BFGS relaxes each form and saddle to 0.01 eV/Å or for 110 steps, with a saddle kept from moving along its band. Any band still running 120 minutes into the search is stopped, and so is any relaxation at 180 minutes.", "Fixed settings of DFT's correction of a hop: it takes up to 10 quasi-Newton steps, which start from the potential's force constants and move no atom over 0.2 Å. They end once the next is predicted to change the energy by under 0.02 eV, or 0.06 after the last that is allowed, and that change is added. A saddle whose first forces reach 0.15 eV/Å (rms) is also tested by a step off it, if any step is left.", "The remaining notes are on the crystal's structure and ground state.", "The gap in r²SCAN is typically 20 to 30% too narrow, by our tests."], "caution": "Some of these results are doubtful; see the notes after them.", "structure": {"cell": {"a": 5.459}, "sites": [["Zn", "4e", 0.2563, 0.2563, 0.2563], ["Se", "1a", 0, 0, 0], ["S", "3c", 0, 0.5, 0.5]], "relaxed_in": "r²SCAN", "starting_structure": "an ordered model of a disordered alloy, made by putting other elements into a structure from the Materials Project or the Crystallography Open Database and relaxing it with the learned potential PET-OMat"}, "values": {"barrier_eV": 0.56, "path_crosses_the_crystal": "in all three directions", "hops_calculated_in_DFT": [{"between": "form A and form A", "atoms_move_by_Å": [2.06, 1.05, 1.05], "saddle_above_the_lowest_form_eV": 0.56}, {"between": "form A and form A", "atoms_move_by_Å": [2.04, 1.06, 1.05], "saddle_above_the_lowest_form_eV": 0.56}, {"between": "form A and form A", "atoms_move_by_Å": [2.08, 1.05, 1.05], "saddle_above_the_lowest_form_eV": 0.78}], "neighbours_of_the_atom_that_moves_farthest": {"at_the_limiting_saddle": "1 Zn at 2.16 Å and 2 S at 2.33 to 2.39 Å", "nearest_other_atom_there": "Zn at 2.93 Å", "nearest_Zn_there_had_they_not_moved": "1.49 Å"}, "size_correction_in_the_barrier_eV": 0.03, "by_the_learned_potential_alone": {"barrier_eV": 0.62, "energies_along_the_limiting_hop_without_size_correction_eV": [0.0, 0.16, 0.43, 0.59, 0.27, 0.01, 0.01], "limiting_hop_bows_by_Å": 0.4}}, "ground_state": {"method": "r²SCAN", "program": "dft", "energy_above_hull_meV_per_atom": 8, "magnetic_order": "none"}, "notes_on_the_results": {"notes": ["As the potential relaxes it, without DFT, the interstitial can rest in several forms. Form A is a pair of S atoms 2.03 Å apart, in place of one on a site of S. Form B, which is 0.30 eV higher, is a pair of S atoms 2.12 Å apart, in place of one on a site of S. Form C, which is 0.60 eV higher, is at (0.06, 0.15, 0.85), with 2 Zn at 2.21 to 2.59 Å and 1 Se at 2.24 Å (1 atom of Se has moved 1.1 Å).", "For the lowest interstitial, the limiting saddle and the other saddles, DFT's energy is that of a structure which the potential relaxed and DFT didn't, since DFT's forces on it were already small.", "The interstitial and the saddle were both started with a spin, and ended with none.", "On the potential's interstitial and saddle, r²SCAN found forces of 0.05 eV/Å (rms), so small that the energy to be gained by relaxing was only estimated.", "In the supercell the potential has 0.59 eV for the saddle that limits its own easiest path, and on the same structures, with no atom moved, a second potential, PET-OMat, has 0.55 eV.", "The search follows a limited number of forms and hops, and can miss a lower path. Of 14 candidate hops, 8 were followed to a saddle."]}, "run_times": {"this_property": ["The learned potential PET-MAD, relaxations and nudged elastic bands for an interstitial's hops (65 atoms, at least 8 paths, minima and saddles relaxed again with 257 atoms): 7.1 min on 16 vCPUs (AMD EPYC).", "The learned potential PET-MAD, finite-difference Hessian to precondition DFT's steps, 4 runs (65 atoms): 56 to 72 s each on 4 vCPUs (AMD EPYC), summing to 4.2 min.", "r²SCAN single point, 4 runs (65 atoms, 1 k-point, spin-polarised): 37 to 83 s each on 4 vCPUs, summing to 3.9 min.", "Together these used 2.4 vCPU-hours."]}}